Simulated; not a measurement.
{"formula": "CrTe2", "space_group": "P-3m1", "property": "relaxed structure and ground state", "method": {"name": "r²SCAN", "program": "VASP 6.6.1", "in_general": "The crystal is relaxed with density functional theory in VASP, a plane-wave PAW code, using r²SCAN, a meta-GGA functional, with spin. DFT starts from a learned potential's guess (PET-MAD or PET-OMat) where that lies near the starting structure, and from the starting structure too where the guess goes far. A few collinear magnetic orders are tried wherever a moment survives, and the relaxation keeps the starting symmetry unless such an order lowers it. All this is at 0 K, for perfectly ordered crystals, without zero-point energy, spin–orbit coupling, a Hubbard U or long-range dispersion forces. VASP gives the energies, forces and stresses, and our own optimiser moves the atoms and the cell, with the stress corrected for the finite cutoff.", "caveats": ["In our tests r²SCAN made most magnetic metals' net moments too large, a few by over half. A weak moment can be several times too large, and even a large one may not be real.", "The ground state's runs didn't search the filling of the open d or f shell, so a state of lower energy, perhaps with a gap, may have been missed."]}, "notes": ["In our tests r²SCAN made most magnetic metals' net moments too large, a few by over half. A weak moment can be several times too large, and even a large one may not be real."], "caution": "Some of these results are doubtful; see the notes after them.", "structure": {"cell": {"a": 3.855, "c": 6.247}, "sites": [["Cr", "1a", 0, 0, 0], ["Te", "2d", "1/3", "2/3", 0.2471]], "relaxed_in": "r²SCAN", "starting_structure": "a calculated one from the Materials Project", "before_relaxation": {"space_group": "P-3m1", "cell": {"a": 3.863, "c": 6.2}, "sites": [["Cr", "1a", 0, 0, 0], ["Te", "2d", "1/3", "2/3", 0.2479]]}}, "values": {"volume_Å3_per_atom": 26.79, "density_g_per_cm3": 6.35, "formation_energy_eV_per_atom": -0.368, "cohesive_energy_eV_per_atom": 3.03, "band_gap_eV": 0.0, "magnetic_order": "ferromagnetic", "net_spin_moment_μB_per_formula_unit": 2.54, "largest_atomic_spin_moment_μB": 2.98}, "notes_on_the_results": {"notes": ["Relaxed CrTe₂: space group P-3m1, 3 atoms in the primitive cell, 26.79 Å³ per atom, 6.35 g/cm³", "Neighbours: Cr has 6 Te at 2.71 Å [CrTe₆ octahedron]. Te has 3 Cr at 2.71 Å. The shortest Cr–Cr distance is 3.85 Å.", "The strongest bonds, judged by their lengths, form layers, and the shortest contact between those is Te–Te at 3.86 Å.", "Formation energy: −0.368 eV per atom, from antiferromagnetic bcc Cr (space group Im-3m) and trigonal Te (space group P3_121).", "Magnetism: undecided, since the lowest states are too close to rank with confidence. One has opposed spins and no net moment, and the results here are for another, which is ferromagnetic, with a net moment of 2.54 μB per formula unit (μ₀M = 0.369 T). The moments within atomic spheres, whose radii are about 0.4 of each atom's shortest bond and so grow with it, are Cr 2.98, Te −0.20 μB.", "This is the lowest state found from eight collinear starts. On the structure relaxed from parallel spins, rougher runs with fewer k-points give the states these energies in meV per Cr, by the share of Cr–Cr pairs that are opposed: parallel, 0; none at 3.87 Å, all at 6.22 Å and none at 6.71 Å, +2.0; 1/3 at 3.87 Å, none at 6.22 Å and 2/3 at 6.71 Å, +66; 2/3 at 3.87 Å, none at 6.22 Å and 2/3 at 6.71 Å, +102. With each relaxed and with the full k-points, the best other state lies 2.5 meV per Cr higher. The list leaves out further states, from +104 up.", "Band gap (r²SCAN): none, so it is a metal. The density of states at the Fermi level, averaged over about 0.1 eV, is 0.44 per eV per atom. Its spin polarisation is 29%, in favour of the majority spin."]}, "run_times": {"this_calculation": ["VASP, r²SCAN single point, 8 runs (light settings): from 37 s (3 atoms, 75 k-points, spin-polarised) to 6.3 min (6 atoms, 256 k-points, spin-polarised) on 4 vCPUs (AMD EPYC), summing to 20 min.", "VASP, r²SCAN single point, 3 runs (12 atoms, spin-polarised, light settings): from 2.6 min (80 k-points) to 8.8 min (96 k-points) on 16 vCPUs, summing to 15 min.", "The learned potential PET-OMat, finite-difference Hessian to precondition DFT's relaxation, 5 runs: from 8 s (3 atoms) to 9 s (6 atoms) on 4 vCPUs (AMD EPYC), summing to 42 s.", "VASP, r²SCAN relaxation (3 atoms, 288 k-points, spin-polarised, 5 steps): 6.2 min on 4 vCPUs (AMD EPYC).", "VASP, r²SCAN relaxation, 4 runs (spin-polarised): from 4.6 min (6 atoms, 144 k-points, 5 steps) to 14 min (6 atoms, 882 k-points, 4 steps) on 16 vCPUs, summing to 29 min.", "VASP, r²SCAN single point with band energies (3 atoms, 1,764 k-points, bands at 190 k-points, spin-polarised): 2.6 min on 16 vCPUs (Intel Xeon).", "Together these used 14 vCPU-hours."]}}